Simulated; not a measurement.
{"conductor": "TiN (rock salt)", "space_group": "Fm-3m (225)", "shape": "a free-standing (100) film", "atoms_in_the_bare_cut's_repeat": "Ti9N9", "nominal_thickness_nm_at_r²SCAN's_lattice": 1.91, "series": ["The (100) films of TiN (rock salt)", "Conductors' bare films of about 1.8 nm in thickness"], "about": "The ballistic conductance counts the channels that are open along the current, with the atoms at rest. It's the most that this perfect periodic structure could pass, with ideal contacts, and isn't a resistivity: a real line conducts far less once it's longer than a mean free path, and roughness can scatter its surface's states most.", "method": "Plane-wave PAW DFT in VASP, in r²SCAN, PBEsol and RPBE, at 450 eV, with the datasets N and Ti_pv, about 15 Å of vacuum and no dipole correction. The structure is r²SCAN's, and in PBEsol and RPBE it's scaled evenly to that method's own bulk volume, without being relaxed again. The self-consistent run, which gives the work function, has a Gaussian smearing of 0.06 eV, and k-points that span 60 Å or more. In its fixed potential we took the bands and their slopes at 888 k-points in r²SCAN, on a mesh that is 3 times as fine near the Fermi level. Our own script then continued each level linearly across its cell of that mesh, found the chemical potential at 300 K, and averaged the number of open channels over the electrons' energies. The bulk's values are calculated likewise, along the same direction. The nominal thickness is that of a layer that holds the conductor's atoms at the bulk's mean volume for an atom. The excess energy is at 0 K, over as much of the bulk crystal as its atoms make. 1 fΩ m² is 10⁻¹⁵ Ω m², and one quantum is 77.5 µS.", "structure_found_by": "It's a flat cut through the crystal. It keeps r²SCAN's bulk lattice along its plane, in the shortest repeat. PBEsol relaxed all its atoms, both as cut and from a shaken start with no symmetry. The shaken one ended no lower, to within 7 meV, so r²SCAN then relaxed the other. Longer repeats and other packings weren't searched, so it needn't be the lowest form, and a real film might reconstruct or break up. r²SCAN's relaxation has 0.1 eV of smearing, and k-points that span 40 Å or more. With those it also tried a start with parallel moments and one with mixed signs. No moment of 0.1 μB stayed that lowers the cell by 3 meV, so the final runs start with no spin.", "tests": "Our sums gave free electrons' exact conductance within 1% in one, two and three dimensions, but they can miscount at a node or a small gap, usually upwards, unless the mesh there is very fine. Several metals' bulk conductances are within about 1% of those that a second code, our DFT code, gave by another method, and CoSi's and CuAl2's within 3%. A finer mesh moved most tested bulks' by at most about 1%. In seven films, of Cu, Ru, Mo, NiAl, MoP, CoSi and NbAs, a cutoff of 600 eV, 5 Å more vacuum, denser k-points or a finer mesh for the bands moved r²SCAN's conductance by at most 1.1%, its excess energy by 0.4% and its work function by 0.03 eV (0.7%). ", "lab_check": "The conductance hasn't been checked against measurements. The work functions missed our check, on 24 clean faces of ten elements, in films of 1.5 nm or more, against Derry, Kern and Worth's recommended values (as arXiv:1902.07811 quotes them). On average r²SCAN's were 0.28 eV (5.9%) off, PBEsol's 0.20 eV (4.2%) and RPBE's 0.41 eV (8.7%), mostly too low, where our mark was 5%. Their changes between faces were 38 to 43% off, against a mark of 35%, though about 89% had the right sign.", "results": {"r²SCAN": {"ballistic_conductance_along": {"[011]": {"in_quanta_of_2e2_over_h_per_nm_of_width": 29.4, "per_area_of_the_cross_section_per_fOhm_m2": 1.2, "the_bulk's_per_fOhm_m2": 1.26, "over_the_bulk's": 0.951, "quanta_with_the_chemical_potential_shifted_by_eV": {"-0.2": 26.8, "-0.1": 28.5, "+0.1": 30.0, "+0.2": 31.7}, "conductivity_over_the_bulk's_if_all_states_had_one_lifetime": 0.924}, "[001]": {"in_quanta_of_2e2_over_h_per_nm_of_width": 27.0, "per_area_of_the_cross_section_per_fOhm_m2": 1.1, "the_bulk's_per_fOhm_m2": 1.13, "over_the_bulk's": 0.976, "quanta_with_the_chemical_potential_shifted_by_eV": {"-0.2": 24.9, "-0.1": 26.3, "+0.1": 27.3, "+0.2": 28.7}, "conductivity_over_the_bulk's_if_all_states_had_one_lifetime": 0.924}}, "density_of_states_at_the_chemical_potential_per_eV_and_atom_of_the_conductor": 0.386, "the_bulk's_density_of_states": 0.409, "work_function_eV": 2.82, "excess_energy_eV_per_atom": 0.092, "excess_energy_per_nominal_surface_J_m2": 1.47}, "PBEsol": {"lengths_scaled_by": 0.9933, "ballistic_conductance_along": {"[011]": {"in_quanta_of_2e2_over_h_per_nm_of_width": 29.5, "per_area_of_the_cross_section_per_fOhm_m2": 1.21, "the_bulk's_per_fOhm_m2": 1.27, "over_the_bulk's": 0.952, "quanta_with_the_chemical_potential_shifted_by_eV": {"-0.2": 26.9, "-0.1": 28.3, "+0.1": 30.1, "+0.2": 31.8}, "conductivity_over_the_bulk's_if_all_states_had_one_lifetime": 0.919}, "[001]": {"in_quanta_of_2e2_over_h_per_nm_of_width": 27.1, "per_area_of_the_cross_section_per_fOhm_m2": 1.11, "the_bulk's_per_fOhm_m2": 1.13, "over_the_bulk's": 0.978, "quanta_with_the_chemical_potential_shifted_by_eV": {"-0.2": 24.9, "-0.1": 26.1, "+0.1": 27.4, "+0.2": 28.7}, "conductivity_over_the_bulk's_if_all_states_had_one_lifetime": 0.919}}, "density_of_states_at_the_chemical_potential_per_eV_and_atom_of_the_conductor": 0.388, "the_bulk's_density_of_states": 0.404, "work_function_eV": 2.99, "excess_energy_eV_per_atom": 0.091, "excess_energy_per_nominal_surface_J_m2": 1.48}, "RPBE": {"lengths_scaled_by": 1.0095, "ballistic_conductance_along": {"[011]": {"in_quanta_of_2e2_over_h_per_nm_of_width": 29.1, "per_area_of_the_cross_section_per_fOhm_m2": 1.17, "the_bulk's_per_fOhm_m2": 1.23, "over_the_bulk's": 0.952, "quanta_with_the_chemical_potential_shifted_by_eV": {"-0.2": 26.4, "-0.1": 27.9, "+0.1": 29.8, "+0.2": 31.6}, "conductivity_over_the_bulk's_if_all_states_had_one_lifetime": 0.921}, "[001]": {"in_quanta_of_2e2_over_h_per_nm_of_width": 26.6, "per_area_of_the_cross_section_per_fOhm_m2": 1.07, "the_bulk's_per_fOhm_m2": 1.1, "over_the_bulk's": 0.977, "quanta_with_the_chemical_potential_shifted_by_eV": {"-0.2": 24.4, "-0.1": 25.7, "+0.1": 27.0, "+0.2": 28.5}, "conductivity_over_the_bulk's_if_all_states_had_one_lifetime": 0.921}}, "density_of_states_at_the_chemical_potential_per_eV_and_atom_of_the_conductor": 0.419, "the_bulk's_density_of_states": 0.44, "work_function_eV": 2.78, "excess_energy_eV_per_atom": 0.064, "excess_energy_per_nominal_surface_J_m2": 1.01}}, "agreement_on_the_conductance_per_area": {"[011]": {"range_across_methods_as_percent_of_their_mean": 3, "it_is": "below the bulk's in every method"}, "[001]": {"range_across_methods_as_percent_of_their_mean": 3, "it_is": "within 3% of the bulk's in at least one method"}}, "inside_the_film": {"about": "In r²SCAN. The shares of the conductance along [011] weigh each state by its projections on the atoms' spheres, which favour d orbitals.", "layers": 9, "spacings_of_the_top_layers_in_the_bulk_and_here_A": [[2.117, 2.09], [2.117, 2.112], [2.117, 2.129]], "percent_of_the_conductance_by_layer_from_the_top": [["TiN", 10.3], ["TiN", 12.5], ["TiN", 10.7], ["TiN", 10.7], ["TiN", 11.6], ["TiN", 10.7], ["TiN", 10.7], ["TiN", 12.5], ["TiN", 10.3]]}, "structure_in_r²SCAN": {"repeat_A": [[2.9943, 0.0, 0.0], [0.0, 2.9943, 0.0]], "currents'_directions": {"[011]": [1.0, 0.0, 0.0], "[001]": [0.707, 0.707, 0.0]}, "atoms_A": [["N", 1.497, 1.497, 7.419], ["Ti", 0.0, 0.0, 7.594], ["N", 0.0, 0.0, 9.58], ["Ti", 1.497, 1.497, 9.613], ["N", 1.497, 1.497, 11.733], ["Ti", 0.0, 0.0, 11.683], ["N", 0.0, 0.0, 13.817], ["Ti", 1.497, 1.497, 13.858], ["N", 1.497, 1.497, 15.95], ["Ti", 0.0, 0.0, 15.95], ["N", 0.0, 0.0, 18.083], ["Ti", 1.497, 1.497, 18.042], ["N", 1.497, 1.497, 20.167], ["Ti", 0.0, 0.0, 20.217], ["N", 0.0, 0.0, 22.32], ["Ti", 1.497, 1.497, 22.287], ["N", 1.497, 1.497, 24.481], ["Ti", 0.0, 0.0, 24.306]]}, "run_times": ["r²SCAN relaxation of a bulk crystal, in VASP, 2 runs (2 atoms): 19 to 41 s each on 16 vCPUs (AMD EPYC).", "r²SCAN bands of a bulk crystal, in VASP (2 atoms): 343 s on 16 vCPUs (Intel Xeon).", "PBEsol relaxation of a bulk crystal, in VASP, 2 runs (2 atoms): 12 to 13 s each on 16 vCPUs (AMD EPYC, Intel Xeon).", "PBEsol bands of a bulk crystal, in VASP (2 atoms): 87 s on 16 vCPUs (Intel Xeon).", "RPBE relaxation of a bulk crystal, in VASP, 2 runs (2 atoms): 11 to 15 s each on 16 vCPUs (AMD EPYC, Intel Xeon).", "RPBE bands of a bulk crystal, in VASP (2 atoms): 105 s on 16 vCPUs (Intel Xeon).", "PBEsol relaxation of a film, in VASP, 2 runs (18 atoms): 552 to 2,308 s each on 16 vCPUs (AMD EPYC, Intel Xeon).", "r²SCAN relaxation of a film, in VASP (18 atoms): 1,189 s on 16 vCPUs (Intel Xeon).", "r²SCAN single point of a film, in VASP, 2 runs (18 atoms): 725 to 978 s each on 16 vCPUs (AMD EPYC).", "r²SCAN bands of a film, in VASP (18 atoms): 7,747 s on 16 vCPUs (Intel Xeon).", "r²SCAN single point of a bulk crystal, in VASP (2 atoms): 57 s on 16 vCPUs (Intel Xeon).", "PBEsol bands of a film, in VASP (18 atoms): 5,597 s on 16 vCPUs (AMD EPYC).", "PBEsol single point of a bulk crystal, in VASP (2 atoms): 21 s on 16 vCPUs (Intel Xeon).", "RPBE bands of a film, in VASP (18 atoms): 4,593 s on 16 vCPUs (AMD EPYC).", "RPBE single point of a bulk crystal, in VASP (2 atoms): 18 s on 16 vCPUs (Intel Xeon)."]}